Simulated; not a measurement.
{"formula": "NbCoRuRh", "space_group": "Pmmm", "property": "magnetic ground state among collinear orders", "method": {"name": "r²SCAN", "program": "dft", "known_error": "On metals of V to Ni other than oxides and halides in our tests, it told rightly whether a magnet has a net moment or is an antiferromagnet in 82 of 96, made strong magnets' net moments 14% too large on average, and gave moments to 13 of 22 that have no magnetic order. Its competing phases and elements may have used any of our builds. Put on one zero, their energies agreed within 0.13 meV per atom in nine of ten, but about one magnetic run in fifty ended in another state."}, "notes": ["The moments are spins alone, and a site's is that within a sphere whose radius is about 0.4 of its atom's shortest bond.", "r²SCAN puts the magnetic metals Cr, Fe and Co too low in energy beside many of their compounds, so one that has been made can seem unstable, most of all where that element is among its competing phases.", "Plain r²SCAN's moments in the antiferromagnetic metals that we tested were about right where the measured ones are large, but 1 to 2 μB too high where those are about 2 μB or less. Plain r²SCAN also gives moments, small or large, to many metals that have no magnetic order."], "caution": "Some of these results are doubtful; see the notes after them.", "structure": {"cell": {"a": 3.671, "b": 3.905, "c": 3.869}, "sites": [["Nb", "1a", 0, 0, 0], ["Co", "1g", 0, 0.5, 0.5], ["Ru", "1f", 0.5, 0.5, 0], ["Rh", "1d", 0.5, 0, 0.5]], "relaxed_in": "r²SCAN", "starting_structure": "a calculated one from the Alexandria database"}, "values": {"magnetic_order": "antiferromagnetic", "kind_of_order_is_decided_in_this_method": true, "net_moment_μB_per_formula_unit": 0.0, "site_moments_μB": {"Co": [1.57, -1.57], "Ru": [0.26, -0.26]}, "list_of_orders": [{"order": "the ground state's order (spins opposed in none of the Co–Co pairs at 3.68 Å, none at 3.84 Å and all at 3.94 Å)", "energy_meV_per_magnetic_atom": -88}, {"order": "spins opposed in none of the Co–Co pairs at 3.68 Å, all at 3.84 Å and none at 3.94 Å", "energy_meV_per_magnetic_atom": -56}, {"order": "spins opposed in none of the Co–Co pairs at 3.68 Å, all at 3.84 Å and all at 3.94 Å", "energy_meV_per_magnetic_atom": -52}, {"order": "spins opposed in all of the Co–Co pairs at 3.68 Å, all at 3.84 Å and none at 3.94 Å", "energy_meV_per_magnetic_atom": -23}, {"order": "parallel spins", "energy_meV_per_magnetic_atom": 0}]}, "ground_state": {"method": "r²SCAN", "program": "dft", "energy_above_hull_meV_per_atom": 55}, "notes_on_the_results": {"notes": ["By their coarse meshes of k-points, the list's energies can be several meV off.", "Spins are parallel out to 3.87 Å, and opposed in all of the Co–Co pairs at 3.90 Å and in none at 5.33 Å. The spins form alternating (010) layers, 3.9 Å apart.", "This is the lowest state found from ten collinear starts. The list's distances and energies, per Co, are from rougher runs with fewer k-points, on the structure relaxed from parallel spins. With the two compared states relaxed and with the full k-points, this state lies 92 meV per Co below parallel spins. The list leaves out further states, from −13.3 up."]}}